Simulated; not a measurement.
{"formula": "C7H12Cl2O", "space_group": "P-1", "property": "spin–orbit splittings at the band edges", "method": {"name": "r²SCAN with spin–orbit coupling", "program": "dft", "known_error": "In our tests on 11 semiconductors with no atom heavier than tellurium, r²SCAN's split-off energies were typically 5% under the measured ones (in Carrier and Wei, arXiv:cond-mat/0403409), while its gaps are usually too narrow, and its spin splittings have had only one test against measurement (Sakano et al., arXiv:1205.3005)."}, "notes": ["The bands, and so the gap, were made self-consistent with spin–orbit coupling, with no atom moved.", "The crystal has an inversion, which with time reversal keeps every level twofold, so no band's spins are split.", "Coordinates of k are in the reciprocal axes of the conventional cell.", "The remaining notes are on the crystal's structure and ground state.", "In a crystal of molecules, the gap in r²SCAN+rVV10 was typically 35 to 45% narrower than by G₀W₀ in our tests."], "structure": {"cell": {"a": 6.151, "b": 7.404, "c": 10.18, "alpha": 102.04, "beta": 104.83, "gamma": 98.63}, "sites": [["C", "2i", 0.0411, 0.1335, 0.3225], ["C", "2i", 0.099, 0.9279, 0.8336], ["C", "2i", 0.0938, 0.7749, 0.5861], ["C", "2i", 0.3352, 0.0442, 0.8587], ["C", "2i", 0.2865, 0.5177, 0.1565], ["C", "2i", 0.3223, 0.9068, 0.6076], ["C", "2i", 0.4676, 0.9674, 0.7627], ["H", "2i", 0.0108, 1.0075, 0.8981], ["H", "2i", -0.0075, 0.7369, 0.4752], ["H", "2i", 0.0868, 0.0084, 0.3547], ["H", "2i", 0.1271, 0.8017, 0.8708], ["H", "2i", 0.1251, 0.643, 0.6123], ["H", "2i", 0.2028, 0.2304, 0.3363], ["H", "2i", 0.2409, 0.3676, 0.1045], ["H", "2i", 0.2904, 0.0336, 0.5733], ["H", "2i", 0.3506, 0.6024, 0.0936], ["H", "2i", 0.4202, 0.8391, 0.5435], ["H", "2i", 0.374, 0.9294, 0.2189], ["H", "2i", 0.5154, 0.8424, 0.7945], ["O", "2i", 0.4156, 0.1896, 0.9533], ["Cl", "2i", 0.0376, 0.591, 0.1882], ["Cl", "2i", 0.4887, 0.4447, 0.6839]], "relaxed_in": "r²SCAN+rVV10", "starting_structure": "a measured one from the Crystallography Open Database"}, "values": {"r²SCAN_gap_without_the_coupling_eV": 4.15, "r²SCAN_gap_with_the_coupling_eV": 4.15, "valence_top_at": "near k = (0.17, 0.08, −0.08)", "conduction_bottom_at": "zone-boundary point k = (0, 0.5, 0)", "valence_spin_splitting_meV": 0, "valence_spin_splitting_coefficient_α_eV_Å": 0, "conduction_spin_splitting_meV": 0, "conduction_spin_splitting_coefficient_α_eV_Å": 0}, "ground_state": {"method": "r²SCAN+rVV10", "program": "dft", "energy_above_hull_meV_per_atom": 129, "magnetic_order": "none"}, "notes_on_the_results": {"notes": ["Without the coupling, neither edge is a threefold level that lies clear of the other bands, so no split-off energy is given.", "The remaining notes are on the crystal's structure and ground state.", "Its volume ends 8% smaller than in the measured structure from which it began. The calculation leaves out thermal and zero-point expansion."]}, "run_times": {"this_property": ["r²SCAN single point, 2 runs (44 atoms): 5 s (24 k-points) and 11 s (112 k-points) on 16 vCPUs (AMD EPYC).", "r²SCAN single point with band energies, 3 runs (44 atoms, 24 k-points): from 6 s (bands at 15 k-points) to 13 s (bands at 117 k-points) on 16 vCPUs, summing to 29 s.", "r²SCAN+SOC single point with band energies (44 atoms, 24 k-points, with a search for the band edges over many further k-points): 17 s on 16 vCPUs (AMD EPYC).", "Together these used 17 vCPU-minutes."]}}